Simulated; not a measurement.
{"material": "amorphous SiO₂/largely crystalline HfO₂ with an oxide layer of 50% In and 50% Sc", "family": "dipole layers between amorphous silica and largely crystalline hafnia", "design": {"dopant": "In", "codopant": "Sc", "share": 50}, "added_cations_1e14_per_cm2": {"In": 3.63, "Sc": 3.63}, "method": "Learned potentials made this structure. NEP89 quenched the two films, and PET-MAD relaxed them, and then, with every mass set to 25 u, melted the middle of the stack at 5000 K, held it at 3200 K for 4.5 ps, cooled it to 1400 K in 9 ps and then to 100 K, and relaxed it. r²SCAN at 500 eV (PAW, Γ point, dipole correction) then relaxed it for up to 12 steps, towards 0.12 eV/Å. Atoms tagged 0 stayed where the potentials put them, and those tagged 2 moved as one body. The undoped stacks' and crystalline oxides' values were calculated beforehand in the DFT code, with the same PAW files. A threshold shift is the vacuum step of a blank, which is the same stack with a layer of HfO₂, less this stack's.", "check_against_measurements": "This method missed its check: for six elements, differences between mean shifts were 0.32 V off, where 0.25 was allowed and predicting no change gives 0.44. That supports a large change's direction, and not its size. The other quantities are unchecked. No measured shift was compared for In. Measured with Sc alone, in other stacks: −0.05 V for a whole film of its oxide, with fixed charge taken out (Adachi et al., ECS Transactions 11(4), 157, 2007).", "limits": "There is no silicon channel, gate metal or fixed charge, and the layer was put at the interface by hand. The potentials have no explicit long-range electrostatics. PET-MAD's energies favour large dipoles more than r²SCAN's do, so it probably exaggerates differences between layers. The slab's free faces can set its gap. The melt's height is fixed by an assumed volume for each oxide, which the added thickness mostly repeats.", "note": "This is one small glass. Its step scatters from glass to glass by 0.6 to 1.2 V, depending on the layer, so only the mean of many is a prediction. A state's shares are as the DFT code divides it among the atoms, and another division would give other shares.", "zero_of_the_shifts": "The blank only adds HfO₂ to HfO₂, which should shift nothing, yet its vacuum step lies 0.26 ± 0.05 V from that of the stack with no layer, for an unknown cause. So the zero of these shifts is unsure by about that much, and those from the blank were mostly more negative than the measured ones. This layer's mean shift is negative from the blank and positive from the stack with no layer, so the calculation doesn't show which way it moves a threshold.", "threshold_shift_of_all_cells_V": {"mean": -0.08, "standard_error": 0.066, "cells": 127, "mean_from_the_stack_with_no_layer": 0.192}, "r2SCAN": {"vacuum_step_hafnia_less_silica_eV": -0.392, "slab_gap_eV": 3.33, "highest_filled_state_shares": {"O": 0.96, "Si": 0.0, "Hf": 0.04, "In": 0.0, "Sc": 0.0}, "lowest_empty_state_shares": {"O": 0.55, "Si": 0.06, "Hf": 0.02, "In": 0.31, "Sc": 0.06}, "threshold_shift_V": -1.304, "largest_force_left_eV_per_angstrom": 0.085, "dopants": {"In": {"effective_coordination_number": 4.45, "oxygen_bond_angstrom": 2.097, "share_of_its_oxygens_on_Si": 0.53, "share_of_its_oxygens_on_Hf": 0.35}, "Sc": {"effective_coordination_number": 4.98, "oxygen_bond_angstrom": 2.091, "share_of_its_oxygens_on_Si": 0.53, "share_of_its_oxygens_on_Hf": 0.53}}, "Si_O_Si_bridges": 41, "oxygens_on_one_Si": 15, "O_O_bonds": 0}, "structure_from_the_learned_potentials": {"cell_angstrom": [10.5, 10.5, 29.0], "elements": "O O O O O Si Si O O O O O O O Si O O Si O O O Si Si Si Si O O Si O O O Si O Si O O O O O O O Si O O O Si O Si O O Si Si O O Si O Si O O Si Si O O O Si O Si O O Si O Si O O O O Hf Hf O Hf Hf O O O O O O O O Hf O O Hf Hf O Hf O Hf Hf O O O Hf O Hf Hf O Hf O Hf O O O O Hf O Hf Hf O Hf O Hf O Hf O O O O O O O O O O O O O O O Hf Hf Hf O O O O O In O O Sc In O Sc O O O Sc O Sc O O In In", "tags": "00010000110000011110000101110100111110010010011010111110110100111001111021121221221111122221212221111121122211212212122211121112221211222121211211111111111111111111", "positions_angstrom": [[8.595, 2.858, 5.318], [7.49, 2.323, 7.628], [4.572, 2.184, 7.912], [0.244, 9.634, 12.676], [8.938, 7.068, 8.569], [7.246, 3.088, 6.219], [4.482, 1.883, 6.323], [7.182, 4.684, 6.501], [7.557, 2.184, 11.666], [2.716, 3.223, 12.099], [0.291, 10.341, 7.982], [3.583, 8.041, 5.866], [9.866, 8.601, 6.276], [5.073, 6.066, 6.43], [10.054, 2.414, 5.92], [0.327, 7.24, 11.439], [3.115, 7.197, 12.995], [4.699, 1.627, 9.42], [4.542, 2.933, 10.304], [5.875, 2.416, 5.639], [7.478, 7.368, 6.468], [3.532, 6.531, 6.47], [8.811, 2.454, 8.55], [4.051, 8.33, 12.306], [6.568, 6.095, 7.004], [10.024, 2.232, 12.258], [1.614, 9.364, 10.373], [2.284, 6.636, 14.295], [2.935, 6.519, 7.99], [3.231, 5.112, 10.205], [10.207, 0.818, 5.582], [3.209, 9.513, 6.454], [10.344, 4.513, 11.628], [0.34, 8.86, 11.297], [3.475, 0.602, 9.962], [2.659, 3.244, 19.306], [8.983, 1.112, 9.429], [2.65, 5.409, 5.656], [6.499, 6.269, 8.626], [6.048, 0.843, 9.871], [4.184, 0.282, 6.078], [2.167, 3.931, 6.197], [0.824, 5.661, 9.454], [8.343, 9.506, 8.095], [10.048, 2.59, 7.53], [7.726, 6.769, 9.609], [5.331, 1.375, 12.387], [9.527, 10.202, 8.992], [8.815, 3.466, 9.851], [0.786, 3.398, 5.494], [3.869, 4.066, 11.249], [5.773, 8.2, 16.15], [9.645, 9.284, 10.294], [3.964, 8.549, 10.657], [10.31, 5.878, 10.713], [2.064, 4.099, 7.832], [3.05, 9.49, 9.684], [3.608, 9.715, 13.042], [1.741, 9.798, 5.858], [8.964, 3.305, 11.557], [8.673, 8.107, 7.3], [3.147, 9.31, 8.056], [8.136, 7.665, 12.955], [5.589, 8.03, 12.641], [7.058, 8.393, 12.038], [3.262, 2.797, 5.792], [2.335, 5.307, 8.902], [7.043, 7.92, 10.482], [7.228, 10.028, 11.953], [6.586, 0.901, 11.427], [5.442, 3.146, 14.859], [0.245, 10.005, 6.392], [4.05, 2.784, 23.616], [3.33, 8.411, 18.546], [5.351, 2.818, 20.053], [1.608, 2.783, 23.676], [6.365, 1.157, 19.484], [2.758, 4.532, 23.25], [9.258, 8.032, 21.662], [6.331, 3.192, 16.54], [0.169, 6.282, 22.152], [9.299, 9.787, 23.612], [5.193, 6.162, 20.037], [6.675, 9.518, 15.924], [5.964, 7.707, 17.743], [9.457, 4.471, 18.224], [0.004, 2.838, 14.747], [9.298, 2.787, 23.614], [6.857, 2.784, 23.669], [2.757, 1.032, 23.249], [6.538, 1.035, 21.851], [8.203, 6.611, 19.246], [8.004, 4.534, 23.243], [4.341, 4.392, 19.269], [1.608, 9.781, 23.675], [0.171, 2.784, 22.146], [9.26, 1.041, 21.658], [2.633, 7.169, 17.189], [9.618, 1.13, 19.534], [4.467, 3.588, 17.393], [0.276, 6.219, 19.993], [7.984, 1.983, 15.901], [2.757, 8.031, 23.252], [6.193, 1.363, 17.545], [9.61, 3.194, 16.447], [5.419, 6.285, 22.142], [6.533, 4.535, 21.852], [8.004, 8.033, 23.244], [5.519, 9.879, 20.026], [10.163, 8.3, 15.965], [4.01, 1.035, 21.664], [6.664, 4.622, 18.269], [6.857, 6.285, 23.667], [4.051, 9.787, 23.621], [8.043, 0.163, 16.811], [4.009, 8.038, 21.665], [4.933, 8.064, 19.463], [8.007, 1.035, 23.241], [1.286, 1.033, 21.86], [0.173, 9.782, 22.145], [7.901, 4.524, 15.935], [8.143, 4.532, 19.686], [0.715, 7.627, 17.641], [5.42, 2.784, 22.143], [7.961, 2.492, 19.76], [9.208, 6.682, 15.609], [0.121, 2.857, 20.044], [1.284, 4.535, 21.864], [1.61, 6.282, 23.682], [4.053, 6.285, 23.618], [10.421, 9.764, 19.96], [6.858, 9.785, 23.67], [9.809, 1.471, 17.58], [2.746, 5.673, 18.511], [9.255, 4.54, 21.659], [4.006, 4.538, 21.662], [9.299, 6.284, 23.623], [7.984, 0.052, 18.912], [1.286, 8.029, 21.863], [9.801, 7.892, 19.306], [5.419, 9.785, 22.146], [1.032, 4.449, 19.063], [4.19, 8.492, 15.887], [6.535, 8.035, 21.853], [6.471, 6.85, 15.509], [1.622, 8.061, 15.108], [1.062, 3.688, 17.165], [2.738, 2.46, 17.227], [3.072, 6.038, 15.567], [8.094, 4.259, 12.78], [2.89, 9.92, 15.043], [7.955, 5.978, 14.109], [2.772, 0.623, 16.486], [0.941, 3.706, 13.19], [8.924, 8.622, 17.526], [9.595, 10.154, 15.363], [1.886, 1.04, 13.85], [7.641, 6.27, 17.206], [1.219, 5.554, 13.796], [10.398, 0.806, 13.724], [8.67, 5.92, 10.602], [4.988, 4.698, 12.168], [6.219, 3.31, 13.043], [3.248, 1.16, 12.322]]}, "structure_after_r2SCAN": {"cell_angstrom": [10.5, 10.5, 29.0], "elements": "O O O O O Si Si O O O O O O O Si O O Si O O O Si Si Si Si O O Si O O O Si O Si O O O O O O O Si O O O Si O Si O O Si Si O O Si O Si O O Si Si O O O Si O Si O O Si O Si O O O O Hf Hf O Hf Hf O O O O O O O O Hf O O Hf Hf O Hf O Hf Hf O O O Hf O Hf Hf O Hf O Hf O O O O Hf O Hf Hf O Hf O Hf O Hf O O O O O O O O O O O O O O O Hf Hf Hf O O O O O In O O Sc In O Sc O O O Sc O Sc O O In In", "tags": "00010000110000011110000101110100111110010010011010111110110100111001111021121221221111122221212221111121122211212212122211121112221211222121211211111111111111111111", "positions_angstrom": [[8.595, 2.858, 5.318], [7.49, 2.323, 7.628], [4.572, 2.184, 7.912], [0.382, 9.643, 12.633], [8.938, 7.068, 8.569], [7.246, 3.088, 6.219], [4.482, 1.883, 6.323], [7.182, 4.684, 6.501], [7.687, 2.187, 11.605], [2.885, 3.23, 12.039], [0.291, 10.341, 7.982], [3.583, 8.041, 5.866], [9.866, 8.601, 6.276], [5.073, 6.066, 6.43], [10.054, 2.414, 5.92], [0.378, 7.244, 11.402], [3.275, 7.172, 12.783], [4.788, 1.641, 9.405], [4.698, 2.981, 10.245], [5.875, 2.416, 5.639], [7.478, 7.368, 6.468], [3.532, 6.531, 6.47], [8.811, 2.454, 8.55], [4.222, 8.337, 12.196], [6.568, 6.095, 7.004], [10.178, 2.236, 12.129], [1.724, 9.334, 10.366], [2.504, 6.654, 14.13], [2.935, 6.519, 7.99], [3.25, 5.106, 10.181], [10.207, 0.818, 5.582], [3.209, 9.513, 6.454], [10.436, 4.535, 11.547], [0.433, 8.859, 11.268], [3.558, 0.624, 9.947], [3.032, 3.324, 19.123], [8.976, 1.11, 9.425], [2.65, 5.409, 5.656], [6.499, 6.269, 8.626], [6.139, 0.85, 9.819], [4.184, 0.282, 6.078], [2.167, 3.931, 6.197], [0.828, 5.701, 9.396], [8.343, 9.506, 8.095], [10.048, 2.59, 7.53], [7.733, 6.763, 9.603], [5.457, 1.398, 12.314], [9.527, 10.202, 8.992], [8.87, 3.496, 9.804], [0.786, 3.398, 5.494], [3.998, 4.102, 11.187], [6.059, 8.251, 15.932], [9.727, 9.29, 10.277], [4.137, 8.572, 10.554], [10.336, 5.908, 10.667], [2.064, 4.099, 7.832], [3.141, 9.5, 9.668], [3.764, 9.712, 12.92], [1.741, 9.798, 5.858], [9.084, 3.305, 11.496], [8.673, 8.107, 7.3], [3.147, 9.31, 8.056], [8.322, 7.707, 12.84], [5.744, 8.048, 12.605], [7.196, 8.429, 11.988], [3.262, 2.797, 5.792], [2.335, 5.307, 8.902], [7.098, 7.96, 10.432], [7.357, 10.055, 11.894], [6.709, 0.916, 11.368], [5.631, 3.083, 14.735], [0.245, 10.005, 6.392], [4.497, 2.839, 23.348], [3.64, 8.495, 18.324], [5.778, 2.9, 19.797], [2.056, 2.838, 23.408], [6.739, 1.202, 19.258], [3.205, 4.588, 22.983], [9.705, 8.087, 21.394], [6.63, 3.224, 16.349], [0.616, 6.337, 21.884], [9.746, 9.843, 23.344], [5.598, 6.235, 19.784], [6.964, 9.562, 15.674], [6.274, 7.781, 17.524], [9.795, 4.519, 18.032], [0.256, 2.871, 14.579], [9.745, 2.842, 23.347], [7.304, 2.84, 23.401], [3.204, 1.087, 22.982], [6.985, 1.09, 21.583], [8.554, 6.641, 19.04], [8.451, 4.589, 22.975], [4.718, 4.469, 19.053], [2.055, 9.836, 23.407], [0.618, 2.839, 21.878], [9.708, 1.096, 21.39], [2.942, 7.234, 16.989], [10.015, 1.172, 19.274], [4.786, 3.624, 17.196], [0.666, 6.29, 19.742], [8.294, 2.033, 15.719], [3.204, 8.086, 22.984], [6.501, 1.381, 17.331], [9.915, 3.251, 16.292], [5.866, 6.34, 21.874], [6.981, 4.59, 21.584], [8.452, 8.089, 22.976], [5.918, 9.916, 19.77], [10.435, 8.325, 15.768], [4.457, 1.09, 21.396], [6.987, 4.676, 18.055], [7.305, 6.34, 23.4], [4.498, 9.842, 23.354], [8.328, 0.193, 16.603], [4.456, 8.094, 21.397], [5.231, 8.135, 19.25], [8.454, 1.09, 22.974], [1.733, 1.089, 21.592], [0.62, 9.837, 21.877], [8.174, 4.566, 15.741], [8.454, 4.572, 19.483], [1.023, 7.677, 17.42], [5.867, 2.839, 21.875], [8.36, 2.534, 19.509], [9.489, 6.71, 15.419], [0.539, 2.874, 19.781], [1.731, 4.59, 21.597], [2.057, 6.337, 23.415], [4.5, 6.34, 23.351], [10.818, 9.811, 19.694], [7.305, 9.84, 23.402], [10.174, 1.503, 17.323], [3.11, 5.746, 18.296], [9.702, 4.596, 21.392], [4.453, 4.594, 21.394], [9.746, 6.339, 23.355], [8.353, 0.106, 18.685], [1.733, 8.084, 21.595], [10.148, 7.942, 19.089], [5.866, 9.84, 21.878], [1.392, 4.506, 18.833], [4.473, 8.527, 15.688], [6.982, 8.091, 21.585], [6.733, 6.882, 15.312], [1.888, 8.092, 14.913], [1.408, 3.735, 16.946], [3.068, 2.478, 17.078], [3.352, 6.077, 15.364], [8.232, 4.259, 12.686], [3.122, 9.955, 14.931], [8.196, 5.992, 13.965], [3.038, 0.616, 16.405], [1.115, 3.756, 13.05], [9.198, 8.632, 17.32], [9.85, 10.181, 15.2], [2.08, 1.029, 13.782], [7.931, 6.351, 17.031], [1.401, 5.591, 13.676], [10.588, 0.854, 13.636], [8.689, 5.923, 10.591], [5.131, 4.772, 12.061], [6.339, 3.354, 12.918], [3.389, 1.16, 12.238]]}, "run_times": ["melt and quench of 2 cells with the learned potential PET-MAD, 64 runs (164 atoms): 2,557 to 7,213 s each on 4 vCPUs (AMD EPYC, Intel Xeon).", "r²SCAN relaxation, 128 runs (164 atoms): 101 to 719 s each on 16 vCPUs (AMD EPYC, Intel Xeon).", "HSE06 single point, 4 runs (164 atoms): 594 to 761 s each on 16 vCPUs (AMD EPYC, Intel Xeon)."]}